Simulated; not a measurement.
{"formula": "MgFeAl6Si2O12(BO3)2", "space_group": "Pmc2_1", "property": "refractive index and optical absorption", "method": {"name": "r²SCAN+U by independent particles, moved to HSE06's gap, without excitons, local fields, phonons or spin–orbit coupling", "program": "dft", "known_error": "We have no test on magnets, and in our tests on 54 other crystals with direct gaps over 1.2 eV, it missed the refractive index measured below the gap by 3% on average."}, "notes": ["In a magnet one shift for all transitions is crude, and those within an ion's own shell, which colour many such crystals, are missing.", "The onsets share the error of HSE06's gap. In our tests on 44 magnetic insulators of 3d metals, HSE06 missed the measured gap, mostly an edge of absorption, by 0.7 eV on average, and was usually too wide.", "The remaining notes are on the crystal's structure and ground state.", "In our tests on oxides, the gap in r²SCAN with a U missed measured ones by 0.5 eV on average, and was about as often too wide as too narrow.", "r²SCAN+U can choose the wrong magnetic order, or give one to a crystal that really has none."], "caution": "Some of these results are doubtful; see the notes after them.", "values": {"refractive_index_at_long_wavelengths": 1.61, "electronic_permittivity": 2.6, "refractive_index_at_589_nm": 1.63, "refractive_index_at_589_nm_by_polarisation": {"along a": 1.63, "along b": 1.64, "along c": 1.61}, "birefringence_at_long_wavelengths": 0.024, "birefringence_at_589_nm": 0.025, "abbe_number": 70, "onset_of_direct_absorption_at_1_per_μm_eV": 6.24, "onset_above_band_gap_eV": 2.36, "onset_of_direct_absorption_at_10_per_μm_eV": 7.64, "direct_absorption_at_589_nm_per_μm": 0, "efficiency_of_an_ideal_solar_cell_0.5_μm_thick_by_direct_absorption_percent": 0.0}, "structure": {"cell": {"a": 5.756, "b": 10.359, "c": 11.04}, "sites": [["Mg", "2a", 0, 0.1565, -0.0002], ["Fe", "2b", 0.5, 0.3495, 0.4372], ["Al", "2a", 0, 0.0243, 0.7718], ["Al", "2b", 0.5, 0.4771, 0.6683], ["Al", "4c", 0.2497, 0.248, 0.2184], ["Al", "4c", 0.2495, 0.251, 0.72], ["Si", "2a", 0, 0.1828, 0.4562], ["Si", "2b", 0.5, 0.3132, 0.9832], ["B", "2a", 0, 0.5005, 0.7209], ["B", "2b", 0.5, 0.0025, 0.7185], ["O", "2a", 0, 0.0244, 0.4311], ["O", "2a", 0, 0.1298, 0.1964], ["O", "2a", 0, 0.2039, 0.8192], ["O", "2a", 0, 0.2254, 0.5986], ["O", "2a", 0, 0.3697, 0.2158], ["O", "2b", 0.5, 0.1272, 0.2213], ["O", "2b", 0.5, 0.2756, 0.8402], ["O", "2b", 0.5, 0.2981, 0.6226], ["O", "2b", 0.5, 0.3661, 0.2376], ["O", "2b", 0.5, 0.4714, 0.0099], ["O", "4c", 0.2048, 0.4321, 0.7222], ["O", "4c", 0.2278, 0.2393, 0.3883], ["O", "4c", 0.2717, 0.255, 0.0482], ["O", "4c", 0.2949, 0.0705, 0.7183]], "relaxed_in": "r²SCAN+U (U = 2.5 eV on Fe)", "starting_structure": "a calculated one from the Materials Project"}, "ground_state": {"method": "r²SCAN+U", "program": "dft", "energy_above_hull_meV_per_atom": 0, "magnetic_order": "antiferromagnetic"}, "notes_on_the_results": {"notes": ["Every transition is moved up by 0.61 eV, which makes the least direct gap 3.88 eV, as in HSE06. That is also its band gap.", "The transition across r²SCAN+U's least direct gap is forbidden or nearly so: its Kane energy 2|p|²/m is under 0.01 eV. No transition at that point up to 3.0 eV higher has a mean Kane energy of 1 eV.", "Direct absorption that is under 1 per μm, but can still matter in a thick piece, begins at the least direct gap of 3.88 eV.", "Some polarisation reaches 1 per μm at 4.50 eV, but from 4.58 to 5.54 eV none does, and only at 6.34 eV do they all. By axis, it is first reached at 5.69 eV along a, 6.32 eV along b and 4.50 eV along c. In between, the strongest absorption falls back to 0.00 per μm, at 4.76 eV.", "A weaker band lies below the main absorption, and the onset at 1 per μm may be either's."]}, "run_times": {"this_property": ["HSE06 single point (120 atoms, 4 k-points, spin-polarised): 64 s on 32 vCPUs (AMD EPYC).", "r²SCAN+U single point with independent-particle optics (120 atoms, 36 k-points, 18-point k-mesh for the optics, 657 bands, k·p interpolation between the k-points, spin-polarised): 7.0 min on 16 vCPUs (AMD EPYC).", "r²SCAN+U single point with independent-particle optics (120 atoms, 36 k-points, 1 k-point for the optics, 192 empty bands, spin-polarised): 8.7 min on 16 vCPUs (AMD EPYC).", "Together these used 4.7 vCPU-hours."]}}